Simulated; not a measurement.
{"formula": "HfB2O5", "space_group": "P2_1/c", "property": "the elastic constants, and the bulk, shear and Young's moduli", "method": {"name": "small strains, starting from the crystal as relaxed in revPBE", "program": "our DFT code", "run_in": "revPBE", "as_run": ["Our DFT code strained the relaxed crystal, in revPBE."], "in_general": "The cell is strained slightly along each independent direction, its atoms are relaxed, and the elastic constants are read from the stresses, in the ground state's own method and magnetic order. The moduli are Hill's means for a dense polycrystal at 0 K. They say how a perfect crystal gives at first, and nothing of when it yields or breaks. Our DFT code, VASP or ABINIT gives the forces and stresses, and our own scripts fit the constants to them. Outside our DFT code they also relax the atoms, and they correct VASP's stress for its cutoff."}, "notes": ["Our DFT code strained the relaxed crystal, in revPBE."], "structure": {"cell": {"a": 4.451, "b": 6.997, "c": 9.092, "beta": 90.54}, "sites": [["Hf", "4e", 0.0001, 0.1114, 0.1703], ["B", "4e", 0.4678, 0.0876, 0.6679], ["B", "4e", 0.4704, 0.7302, 0.5759], ["O", "4e", 0.2113, 0.5901, 0.8194], ["O", "4e", 0.2279, 0.5993, 0.5321], ["O", "4e", 0.3091, 0.1543, 0.8093], ["O", "4e", 0.3311, 0.6033, 0.1503], ["O", "4e", 0.3515, 0.223, 0.5564]], "relaxed_in": "revPBE", "starting_structure": "a calculated one from the Materials Project"}, "values": {"bulk_modulus_in_GPa": 208, "shear_modulus_in_GPa": 127, "Young's_modulus_in_GPa": 317}, "notes_on_the_results": {"notes": ["Elastic constants in GPa (atoms relaxed under strains of about 1%, x along a and y in the plane of a and b): C₁₁ = 368, C₁₂ = 124, C₁₃ = 90.7, C₂₂ = 409, C₂₃ = 139, C₃₃ = 406, C₄₄ = 140, C₅₅ = 116, C₆₆ = 111, C₁₅ = −25.0, C₂₅ = −0.5, C₃₅ = −24.6, C₄₆ = −9.1.", "A polycrystal, by Hill's mean: bulk modulus 208 GPa, shear modulus 127 GPa, Young's modulus 317 GPa, Poisson's ratio 0.25."]}, "run_times": {"this_calculation": ["Our DFT code, revPBE relaxation in a fixed cell for the elastic constants, 9 runs (32 atoms, 72 k-points): from 8 s (2 steps) to 39 s (5 steps) on 16 vCPUs (AMD EPYC), summing to 3.1 min."]}}